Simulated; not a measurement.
{"property": "hyperfine couplings of a paramagnetic defect, as ESR and ENDOR would see them", "host": "β-Ga₂O₃", "formula": "Ga2O3", "defect": "Co on a site of Ga", "symbol": "Co_Ga", "charge": 1, "spin_S": "1/2", "lies_on": "site 2 of Ga's 2 kinds (6 O at a mean 2.00 Å in the crystal)", "method": "Every coupling is calculated by DFT, and not measured, in the plane-wave PAW program VASP 6.6.1 (a patched build), with the tensors as in Szász, Hornos, Marsman and Gali (Phys. Rev. B 88, 075202). Each is under its method's name: the screened hybrid HSE06; DD-PBE0, an unscreened hybrid with a share of 1/ε∞ = 0.265 of exact exchange (with ε∞ from r²SCAN in our DFT code); the meta-GGA r²SCAN; or the GGA PBEsol. With less exact exchange a trapped carrier tends to spread further. The cell has 170 sites, on r²SCAN's lattice from our DFT code, with the Γ point alone, a cutoff of 405 eV and the PAW files Co_pv, Ga_d_GW and O. The starting structure and the spin came from an earlier search over sites, shapes and spins, in r²SCAN and HSE06 in our DFT code. HSE06 relaxed it at that spin, aiming at forces under 0.05 eV/Å. Each method was then made self-consistent at that one structure and spin, from HSE06's orbitals. The contact term includes VASP's perturbative term for the core's polarisation at Co and O, which VASP finds with a GGA's potential in every method. It leaves out the frozen core's polarisation at Ga. The calculation is scalar-relativistic, with no spin–orbit coupling, and so has no g shift and no orbital term. It has no vibrations either. Nuclear spins, moments and abundances are from EasySpin's table, after Stone (IAEA INDC(NDS)-0658 and 0650).", "lab_check": "For transition-metal guests' own nuclei, the method missed its check against 28 measured couplings: HSE06's median error in a coupling's size was 39%, with 8 within 30%. DD-PBE0's was 39%, r²SCAN's 51% and PBEsol's 48%. Even the 16 d³ and d⁵ ions of V to Fe, which have little orbital moment, were all too small in size in HSE06, by 30 to 57%. The 5 d⁷ and d⁸ ions of Co, Ni and Cu, whose orbital term is left out, were all too large, by 15 to 216%. For nuclei other than transition-metal guests' own, the method passed its check against 73 measured couplings of 45 centres: HSE06's median error in a coupling's size was 7%, with 65 within 30%. DD-PBE0's was 7%, r²SCAN's 10% and PBEsol's 19%. HSE06's median error in 16 measured quadrupole couplings' sizes was 8%, and 58 of 71 centres had the point group of their source's model. Signs weren't checked, and many of the measured values were read from abstracts or from others' tables. Another 8 measured centres have no finished calculation.", "known_error": "In tests in HSE06 on a few centres, the largest coupling of the atom with the most spin changed by up to 7% in a cell twice as large (5 centres, in SiC, AlN, Si₃N₄ and HfO₂), by up to 3% with a higher cutoff and finer grids (9 centres), and by under 1% when relaxed further (10). In the first two of those tests, weaker couplings changed by up to 11% and 6%. All of those were at the Γ point. For five more centres in smaller cells of InGaZnO₄, In₂O₃ and ZnO, three of them at a mean-value point, the higher cutoff and finer grids changed none by over 4%. In narrower gaps the spin reaches further, and the errors are larger: for Se⁺ in Si, in PBEsol, 512 sites on a mesh changed the nearest Si's coupling by about 20%, and a weaker one by over a factor of two. Each PAW file was tested on a few small radicals or free ions, against all-electron X2C in PySCF in the same functional, with the coupling's operator by our own code. Each isotope below has VASP's error in a for the worst test with s-like spin, and for the worst with pure p or d spin, whose a comes from polarisation alone, where there was such a test. Those errors are percentages of the all-electron HSE06 value, and a positive one lies on the side away from zero. With p or d spin, much of r²SCAN's and PBEsol's difference from HSE06 in a is this error in the core's treatment, so b and the atoms' spins compare the functionals more fairly. The field gradients weren't tested in that way. Quadrupole couplings of B, Zn, Ga, Ge and In may be somewhat off. Searching 47 defects again, with three times the random moves, found a state that was over 0.1 eV lower at 5 of their 154 stable charges (3%), all in oxides.", "definitions": "Couplings are for H = S·A·I, with the state's whole spin S, and include the sign of the isotope's magnetic moment. The isotropic part a is the contact term. The axial part b is half of the dipolar principal value of largest size, so an axial tensor has a + 2b along its axis and a − b across it. At g = 2, 28.0 MHz splits a line by 1 mT. Vzz is the electric field gradient's principal value of largest size, and η is |Vxx − Vyy|/|Vzz|. In the methods other than HSE06, b and Vzz are from the principal values whose axes lie nearest to HSE06's. An atom's spin is the net spin, in electrons, of all the space that is nearer to it than to any other atom, so a vacancy's is shared among its neighbours. The parts by angular momentum are those within its PAW sphere, which misses much of a diffuse orbital and can take in some of a neighbour's. Places are in Å from the defect's middle. They and the axes are in the Cartesian frame of the primitive cell below. A small v is a vacancy.", "notes": ["Another state, with S = 5/2, was relaxed too, and in HSE06 lies 0.34 eV above this one.", "Spin lies in the d shell of Co. Except in high-spin d⁵ and octahedral d³, the missing orbital term can change its couplings by up to a factor of three, or even their sign."], "structure_in_HSE06": {"in_words": "One Co lies on a 6-fold site of Ga, with 6 O at 1.84 to 1.95 Å.", "atoms_as_element_x_y_z_spin": ["Co 0.00 0.00 0.00 1.07", "O -1.80 0.00 -0.36 0.06", "O 0.32 1.42 -1.17 -0.02", "O 0.33 -1.42 -1.17 -0.02", "O 1.81 0.00 0.56 -0.03", "O -0.16 -1.45 1.29 -0.03", "O -0.16 1.45 1.30 -0.03"]}, "spin_on_all_atoms_by_element": {"HSE06": {"Co": 1.07, "Ga": 0.01, "O": -0.08}, "DD-PBE0": {"Co": 1.09, "Ga": 0.01, "O": -0.1}, "r²SCAN": {"Co": 0.83, "Ga": 0.0, "O": 0.17}, "PBEsol": {"Co": 0.69, "Ga": 0.0, "O": 0.31}}, "isotopes": {"⁵⁹Co": {"I": "7/2", "γ/2π_MHz/T": 10.077, "Q_barn": 0.42, "natural_abundance_percent": 100.0, "tests_on_radicals": {"with pure d spin": {"all_electron_a_in_HSE06_MHz": -307, "VASP's_error_percent": {"HSE06": 6, "r²SCAN": 34, "PBEsol": 7}}}}, "¹⁷O": {"I": "5/2", "γ/2π_MHz/T": -5.774, "Q_barn": -0.0256, "natural_abundance_percent": 0.038, "tests_on_radicals": {"with s-like spin": {"all_electron_a_in_HSE06_MHz": -275, "VASP's_error_percent": {"HSE06": 3, "r²SCAN": 15, "PBEsol": 6}}, "with pure p spin": {"all_electron_a_in_HSE06_MHz": -58.8, "VASP's_error_percent": {"HSE06": 5, "r²SCAN": 69, "PBEsol": 19}}, "VASP's_error_in_b_in_HSE06_percent": 2}}, "⁶⁹Ga": {"I": "3/2", "γ/2π_MHz/T": 10.248, "Q_barn": 0.171, "natural_abundance_percent": 60.108, "tests_on_radicals": {"with s-like spin": {"all_electron_a_in_HSE06_MHz": 1783, "VASP's_error_percent": {"HSE06": -1, "r²SCAN": -3, "PBEsol": 0}}, "with pure p spin": {"all_electron_a_in_HSE06_MHz": -310, "VASP's_error_percent": {"HSE06": 22, "r²SCAN": 31, "PBEsol": 5}}, "VASP's_error_in_b_in_HSE06_percent": -2}}}, "about_the_shells": "No symmetry was imposed on the runs. The approximate point group has those of the crystal's operations that keep the nearby atoms within 0.07 Å (0.2 Å in a flexible network, if its bonds match), and the main spins and their couplings within 15%, in HSE06 or on a mesh if one was run. Spins and tensors are averaged over it, since the supercell and its k-point often have less symmetry than the defect. Where they split like nuclei by more than that, the group found is too low. A shell is the nuclei of one element that lie about as far from the defect's middle and whose principal values match within about 5% of the largest, by symmetry or by chance. Its values are their mean, and its place, neighbours and axis are those of one of them. Only the defect's own atoms, those with the most spin and the most strongly coupled are given, and none that lies nearly as close to the defect's image in the next cell. The values are for one frozen structure, whose spin can be gathered on fewer atoms than ESR finds. A real centre that hops or tunnels between like distortions shows their average, and one on another of the host's sites may differ.", "approximate_point_group": "Cs", "shells": [{"nucleus": "⁵⁹Co", "count": 1, "role": "the defect's own and the one with the most spin in HSE06", "place_Å": "0.00 0.00 0.00", "neighbours": "6 O at 1.84 to 1.95 Å", "spin_on_each_atom": {"HSE06": 1.072, "DD-PBE0": 1.093, "r²SCAN": 0.826, "PBEsol": 0.689}, "spin_in_its_sphere_in_HSE06": {"s": 0.007, "p": 0.015, "d": 1.045}, "isotropic_a_MHz": {"HSE06": -106, "DD-PBE0": -106, "r²SCAN": -97.6, "PBEsol": -99.9}, "core's_part_of_a_in_HSE06_MHz": -281, "axial_b_MHz": {"HSE06": -136, "DD-PBE0": -137, "r²SCAN": -99.8, "PBEsol": -124}, "principal_values_in_HSE06_MHz": [-379, 96.9, -35.8], "axis_of_b_in_HSE06": "0.00 1.00 0.00", "quadrupole_coupling_eQVzz/h_MHz": {"HSE06": -129, "DD-PBE0": -130, "r²SCAN": -106, "PBEsol": -97.7}, "η_in_HSE06": 0.44}, {"nucleus": "¹⁷O", "count": 1, "place_Å": "-1.80 0.00 -0.36", "from_the_nearest_atom_with_the_most_spin_Å": 1.84, "neighbours": "1 Co at 1.84 Å and 2 Ga at 1.88 Å", "spin_on_each_atom": {"HSE06": 0.064, "DD-PBE0": 0.059, "r²SCAN": 0.116, "PBEsol": 0.137}, "spin_in_its_sphere_in_HSE06": {"s": 0.001, "p": 0.053}, "isotropic_a_MHz": {"HSE06": -8.59, "DD-PBE0": -8.23, "r²SCAN": -16.8, "PBEsol": -10.5}, "core's_part_of_a_in_HSE06_MHz": 9.39, "axial_b_MHz": {"HSE06": -16.9, "DD-PBE0": -16.4, "r²SCAN": -21.2, "PBEsol": -22.9}, "principal_values_in_HSE06_MHz": [-42.5, 12.6, 4.08], "axis_of_b_in_HSE06": "-0.10 0.00 1.00", "quadrupole_coupling_eQVzz/h_MHz": {"HSE06": 6.37, "DD-PBE0": 6.45, "r²SCAN": 5.37, "PBEsol": 5.1}, "η_in_HSE06": 0.83}, {"nucleus": "¹⁷O", "count": 2, "place_Å": "0.33 -1.42 -1.17", "from_the_nearest_atom_with_the_most_spin_Å": 1.87, "neighbours": "1 Co at 1.87 Å and 2 Ga at 1.87 to 1.99 Å", "spin_on_each_atom": {"HSE06": -0.023, "DD-PBE0": -0.027, "r²SCAN": 0.022, "PBEsol": 0.042}, "spin_in_its_sphere_in_HSE06": {"p": -0.021}, "isotropic_a_MHz": {"HSE06": -2.83, "DD-PBE0": -2.48, "r²SCAN": -5.09, "PBEsol": -4.61}, "core's_part_of_a_in_HSE06_MHz": -3.19, "axial_b_MHz": {"HSE06": 9.86, "DD-PBE0": 10.2, "r²SCAN": 7.05, "PBEsol": 6.09}, "principal_values_in_HSE06_MHz": [-19.9, 16.9, -5.46], "axis_of_b_in_HSE06": "-0.25 0.88 0.41", "quadrupole_coupling_eQVzz/h_MHz": {"HSE06": 6.85, "DD-PBE0": 6.88, "r²SCAN": 6.18, "PBEsol": 5.91}, "η_in_HSE06": 0.95}, {"nucleus": "¹⁷O", "count": 1, "place_Å": "1.81 0.00 0.56", "from_the_nearest_atom_with_the_most_spin_Å": 1.9, "neighbours": "1 Co at 1.90 Å and 3 Ga at 1.90 to 2.13 Å", "spin_on_each_atom": {"HSE06": -0.034, "DD-PBE0": -0.036, "r²SCAN": -0.008, "PBEsol": -0.002}, "spin_in_its_sphere_in_HSE06": {"s": -0.001, "p": -0.032}, "isotropic_a_MHz": {"HSE06": 1.09, "DD-PBE0": 1.32, "r²SCAN": 0.72, "PBEsol": -1.13}, "core's_part_of_a_in_HSE06_MHz": -5.15, "axial_b_MHz": {"HSE06": 7.85, "DD-PBE0": 8.17, "r²SCAN": 4.3, "PBEsol": 3.04}, "principal_values_in_HSE06_MHz": [16.8, -10.5, -2.99], "axis_of_b_in_HSE06": "0.85 0.00 0.53", "quadrupole_coupling_eQVzz/h_MHz": {"HSE06": -4.48, "DD-PBE0": -4.49, "r²SCAN": -4.11, "PBEsol": -3.92}, "η_in_HSE06": 0.84}, {"nucleus": "⁶⁹Ga", "count": 1, "place_Å": "3.23 0.00 -0.71", "from_the_nearest_atom_with_the_most_spin_Å": 3.3, "neighbours": "4 O at 1.82 to 1.90 Å", "spin_on_each_atom": {"HSE06": 0.002, "DD-PBE0": 0.002, "r²SCAN": 0.002, "PBEsol": 0.002}, "spin_in_its_sphere_in_HSE06": {"s": 0.001, "p": 0.002}, "isotropic_a_MHz": {"HSE06": 12.5, "DD-PBE0": 13.0, "r²SCAN": 7.7, "PBEsol": 7.58}, "axial_b_MHz": {"HSE06": 1.77, "DD-PBE0": 1.75, "r²SCAN": 1.9, "PBEsol": 1.76}, "principal_values_in_HSE06_MHz": [16.1, 10.8, 10.7], "axis_of_b_in_HSE06": "0.88 0.00 -0.47", "quadrupole_coupling_eQVzz/h_MHz": {"HSE06": 18.3, "DD-PBE0": 18.4, "r²SCAN": 17.2, "PBEsol": 16.7}, "η_in_HSE06": 0.41}, {"nucleus": "⁶⁹Ga", "count": 2, "place_Å": "1.75 1.53 2.04", "from_the_nearest_atom_with_the_most_spin_Å": 3.09, "neighbours": "6 O at 1.92 to 2.13 Å", "spin_on_each_atom": {"HSE06": 0.001, "DD-PBE0": 0.001, "r²SCAN": 0.001, "PBEsol": 0.001}, "spin_in_its_sphere_in_HSE06": {"s": 0.001, "p": 0.001}, "isotropic_a_MHz": {"HSE06": 9.69, "DD-PBE0": 10.1, "r²SCAN": 5.18, "PBEsol": 5.6}, "axial_b_MHz": {"HSE06": 1.05, "DD-PBE0": 1.06, "r²SCAN": 0.94, "PBEsol": 0.88}, "principal_values_in_HSE06_MHz": [11.8, 8.8, 8.49], "axis_of_b_in_HSE06": "0.60 0.46 0.66", "quadrupole_coupling_eQVzz/h_MHz": {"HSE06": 10.4, "DD-PBE0": 10.4, "r²SCAN": 9.86, "PBEsol": 9.72}, "η_in_HSE06": 0.76}, {"nucleus": "¹⁷O", "count": 2, "place_Å": "-0.16 1.45 1.30", "from_the_nearest_atom_with_the_most_spin_Å": 1.95, "neighbours": "3 Ga at 1.91 to 2.10 Å and 1 Co at 1.95 Å", "spin_on_each_atom": {"HSE06": -0.031, "DD-PBE0": -0.033, "r²SCAN": -0.015, "PBEsol": -0.007}, "spin_in_its_sphere_in_HSE06": {"p": -0.029}, "isotropic_a_MHz": {"HSE06": -0.1, "DD-PBE0": -0.03, "r²SCAN": 1.14, "PBEsol": -0.29}, "core's_part_of_a_in_HSE06_MHz": -4.62, "axial_b_MHz": {"HSE06": 5.45, "DD-PBE0": 5.65, "r²SCAN": 3.49, "PBEsol": 2.13}, "principal_values_in_HSE06_MHz": [10.8, -6.89, -4.2], "axis_of_b_in_HSE06": "0.12 0.86 0.50", "quadrupole_coupling_eQVzz/h_MHz": {"HSE06": -4.18, "DD-PBE0": -4.19, "r²SCAN": -3.88, "PBEsol": -3.69}, "η_in_HSE06": 0.61}, {"nucleus": "⁶⁹Ga", "count": 2, "place_Å": "-1.50 1.51 2.65", "from_the_nearest_atom_with_the_most_spin_Å": 3.4, "neighbours": "4 O at 1.83 to 1.91 Å", "spin_on_each_atom": {"HSE06": 0.001, "DD-PBE0": 0.001, "r²SCAN": 0.001, "PBEsol": 0.0}, "isotropic_a_MHz": {"HSE06": 7.41, "DD-PBE0": 7.73, "r²SCAN": 3.53, "PBEsol": -0.48}, "axial_b_MHz": {"HSE06": 0.62, "DD-PBE0": 0.62, "r²SCAN": 0.63, "PBEsol": 0.5}, "principal_values_in_HSE06_MHz": [8.64, 6.81, 6.78], "axis_of_b_in_HSE06": "-0.43 0.41 0.81", "quadrupole_coupling_eQVzz/h_MHz": {"HSE06": 21.5, "DD-PBE0": 21.6, "r²SCAN": 20.5, "PBEsol": 20.2}, "η_in_HSE06": 0.27}], "agreement_between_methods": {"about": "Each is against HSE06. The overlap is 1 − Σ|s − s′|/Σ(|s| + |s′|) over all atoms, and is 1 where their spins are the same. The counts and the mean are over the shells above that have a principal value of 5 MHz or more in HSE06, and the mean is of the changes' sizes, in the principal value whose axis lies nearest to that of HSE06's largest. DD-PBE0 has nearly HSE06's share of exact exchange in this host, so their agreement is little test.", "DD-PBE0": {"overlap_of_the_atoms'_spins": 0.98, "shells_with_the_same_sign_of_a": "8 of 8", "same_strongest_shell": true, "mean_change_in_the_largest_principal_value_percent": 3}, "r²SCAN": {"overlap_of_the_atoms'_spins": 0.79, "shells_with_the_same_sign_of_a": "7 of 8", "same_strongest_shell": true, "mean_change_in_the_largest_principal_value_percent": 32}, "PBEsol": {"overlap_of_the_atoms'_spins": 0.67, "shells_with_the_same_sign_of_a": "6 of 8", "same_strongest_shell": true, "mean_change_in_the_largest_principal_value_percent": 45}}, "host_crystal": {"space_group": "C2/m", "primitive_cell_Å": ["0.0000 3.0398 0.0000", "-1.3888 0.0000 5.6410", "6.1283 -1.5199 0.0022"], "supercell_matrix": [[-2, -2, -1], [-4, 1, 0], [1, -1, -2]], "nearest_image_Å": 12.6}, "run_times": ["a rough start in PBEsol or PBEsol+U, an HSE06 relaxation, and the couplings in HSE06 and then in the three other methods, in VASP (170 atoms): 10,956 s on 32 vCPUs (AMD EPYC).", "a rough start in PBEsol or PBEsol+U and an HSE06 relaxation of the other state, in VASP (170 atoms): 14,469 s on 32 vCPUs (Intel Xeon)."]}